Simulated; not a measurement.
{"formula": "Nb5Si3", "space_group": "I4/mcm", "property": "core-level binding energy in X-ray photoemission", "of": {"line": "Nb 3d5/2"}, "method": {"name": "HSE06 without the valence electrons' spin–orbit coupling, with a core electron lifted to the Fermi level on one atom in a supercell of 64 atoms, and the valence electrons relaxed (ΔSCF)", "program": "dft", "known_error": "In our tests without moments, this calculation in HSE06 put 15 measured lines of elements past Ti too low by 0.4 to 2.8 eV, so only differences between one element's crystals should be set against measurements."}, "notes": ["The sites of Nb are numbered as the structure lists them, and a value without a site is the mean over its atoms.", "The energies are the calculation's own, with no measured line to set their scale. In the supercell, the DFT code's search for a lower state of the electrons was off. Satellites, vibrations and surfaces are left out."], "caution": "The crystal's structure or ground state is in some doubt; see the notes after the results.", "values": {"binding_energy_from_the_fermi_level_eV": 202.12, "binding_energy_from_the_fermi_level_by_site_eV": {"Nb1": 201.96, "Nb2": 202.16}, "counted_from": "the Fermi level"}, "structure": {"cell": {"a": 6.586, "c": 11.882}, "sites": [["Nb", "4c", 0, 0, 0], ["Nb", "16l", 0.1665, 0.6665, 0.1487], ["Si", "4a", 0, 0, 0.25], ["Si", "8h", 0.3713, 0.8713, 0]], "relaxed_in": "r²SCAN", "starting_structure": "a measured one from the Crystallography Open Database"}, "ground_state": {"method": "r²SCAN", "program": "dft", "energy_above_hull_meV_per_atom": 0, "magnetic_order": "none"}, "notes_on_the_results": {"notes": ["The same calculation in plain r²SCAN gives a mean of 203.47 eV. Part of that difference is the core's own, and alike in all of the element's crystals.", "The remaining notes are on the crystal's structure and ground state.", "Learned potentials relaxed some other structures of this formula and put them higher, and DFT didn't calculate them, so one may still be lower."]}, "run_times": {"this_property": ["HSE06 single point (16 atoms, 144 k-points): 3.0 min on 16 vCPUs (AMD EPYC).", "HSE06 ΔSCF core-level binding energy from a ground state and a spin-polarised core-hole run, 2 runs (64 atoms, 36 k-points): 53 min to 2.9 h each on 32 vCPUs (Intel Xeon).", "r²SCAN single point (16 atoms, 144 k-points): 10 s on 4 vCPUs (AMD EPYC).", "r²SCAN ΔSCF core-level binding energy from a ground state and a spin-polarised core-hole run, 2 runs (64 atoms, 36 k-points): 92 s to 4.5 min each on 16 vCPUs (AMD EPYC).", "Together these used 124 vCPU-hours."]}}